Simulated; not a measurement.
{"formula": "Ta5Nb", "space_group": "Cmmm", "property": "Bader charges", "method": {"name": "r²SCAN, with Bader's analysis of the density", "program": "our DFT code", "known_error": "In our tests on over 100 crystals, our DFT code's and VASP's mean charges of an element differed by 0.01 e in the median, and by about 0.3 e at most, in perchlorates, where our DFT code's match a calculation with all the electrons."}, "notes": ["A Bader charge is not an oxidation state: in a salt it's usually smaller, and in an alloy it also counts how the atoms share the space.", "Our own script averages the atoms' charges, and gives any maximum of the density on a bond between two like atoms of a non-metal or metalloid to those atoms.", "Electrons between the atoms, as in an electride, count as an atom's unless the density has a maximum there.", "The values leave out spin–orbit coupling."], "structure": {"cell": {"a": 4.673, "b": 14.044, "c": 3.301}, "sites": [["Ta", "2a", 0, 0, 0], ["Ta", "4i", 0, 0.3356, 0], ["Ta", "4j", 0, 0.1692, 0.5], ["Nb", "2c", 0.5, 0, 0.5]], "relaxed_in": "r²SCAN", "starting_structure": "a calculated one from the Alexandria database"}, "values": {"mean_charges_e": {"Ta": -0.02, "Nb": 0.12}, "mean_basin_volumes_Å3": {"Ta": 18.3, "Nb": 17.0}}, "ground_state": {"method": "r²SCAN", "program": "our DFT code", "energy_above_hull_meV_per_atom": 8, "magnetic_order": "none"}, "run_times": {"this_property": ["Our DFT code, r²SCAN single point with Bader charges (6 atoms, 864 k-points): 54 s on 4 vCPUs (Intel Xeon)."]}}